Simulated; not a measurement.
{"formula": "TeBr2", "space_group": "P1", "property": "Bader charges", "method": {"name": "r²SCAN+rVV10, with Bader's analysis of the density", "program": "our DFT code", "known_error": "In our tests on over 100 crystals, our DFT code's and VASP's mean charges of an element differed by 0.01 e in the median, and by about 0.3 e at most, in perchlorates, where our DFT code's match a calculation with all the electrons."}, "notes": ["Sites are numbered by element in the order of the structure's list, and are given only where an element's atoms differ by 0.05 e or more.", "A Bader charge is not an oxidation state: in a salt it's usually smaller, and in an alloy it also counts how the atoms share the space.", "Our own script averages the atoms' charges, and gives any maximum of the density on a bond between two like atoms of a non-metal or metalloid to those atoms.", "The values leave out spin–orbit coupling.", "The remaining notes are on the crystal's structure and ground state.", "The gap of a halide in r²SCAN+rVV10 is typically 25 to 35% too narrow, by our tests.", "With spin–orbit coupling a gap in r²SCAN+rVV10 is usually too narrow, so it needn't be nearer the real one than the gap without."], "caution": "The crystal's structure or ground state is in some doubt; see the notes after the results.", "values": {"mean_charges_e": {"Te": 0.76, "Br": -0.38}, "charges_of_unlike_sites_e": {"Te1": 0.57, "Te2": 0.95, "Br1": -0.44, "Br2": -0.33, "Br3": -0.4, "Br4": -0.34}, "mean_basin_volumes_Å3": {"Te": 27.2, "Br": 35.8}}, "structure": {"cell": {"a": 4.118, "b": 6.902, "c": 8.139, "alpha": 65.84, "beta": 94.79, "gamma": 74.4}, "sites": [["Te", "1a", 0, 0, 0], ["Te", "1a", 0.2694, 0.3625, 0.8956], ["Br", "1a", -0.0185, 0.2655, 0.6132], ["Br", "1a", 0.3822, 0.3632, 0.2065], ["Br", "1a", 0.6739, 0.7247, 0.7743], ["Br", "1a", 1.1118, 0.8491, 0.3473]], "relaxed_in": "r²SCAN+rVV10", "starting_structure": "a calculated one from the Alexandria database"}, "ground_state": {"method": "r²SCAN+rVV10", "program": "our DFT code", "energy_above_hull_meV_per_atom": 33, "magnetic_order": "none"}, "notes_on_the_results": {"notes": ["The remaining notes are on the crystal's structure and ground state.", "The crystal's relaxation moved far from the starting structure."]}, "run_times": {"this_property": ["Our DFT code, r²SCAN+rVV10 single point with Bader charges (6 atoms, 240 k-points): 15 s on 16 vCPUs (Intel Xeon)."]}}